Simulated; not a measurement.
{"formula": "MgHf2Rh4Zn", "space_group": "R-3m", "property": "electric field gradients and quadrupole couplings", "method": {"name": "r²SCAN", "program": "dft", "known_error": "In our tests on 74 crystals, 83 quadrupole couplings of various elements lay typically 10% from the measured ones, and within 25% four times in five, though small ones can be far off."}, "notes": ["The gradients are for atoms at rest. Vzz is the tensor's principal value of largest size. A coupling is the size of eQVzz/h, for the isotope's tabulated quadrupole moment Q (Stone, IAEA, INDC(NDS)-0833, 2021). A site's number counts its element's sites in the structure's order.", "Spin–orbit coupling is left out, which can move the gradients at and beside Hf. In our tests it moved some heavy elements' by next to nothing, and Bi's in Bi₂Se₃ by over half."], "caution": "Some of these results are doubtful; see the notes after them.", "values": {"sites": {"Mg": {"Vzz_1e21_V_per_m2": 0.03}, "Hf": {"Vzz_1e21_V_per_m2": 0.26, "asymmetry": 0.0, "isotope": "177Hf", "quadrupole_coupling_size_MHz": 20.9, "highest_NQR_line_MHz": 4.47}, "Rh1": {"Vzz_1e21_V_per_m2": 1.26, "asymmetry": 0.0}, "Rh2": {"Vzz_1e21_V_per_m2": -1.21, "asymmetry": 0.0}, "Zn": {"Vzz_1e21_V_per_m2": -0.04, "asymmetry": 0.0, "Vzz_axis": "along c (towards a neighbouring Rh)", "isotope": "67Zn", "quadrupole_coupling_size_MHz": 0.123, "highest_NQR_line_MHz": 0.037}}}, "structure": {"cell": {"a": 4.437, "c": 21.763}, "sites": [["Mg", "3a", 0, 0, 0], ["Hf", "6c", 0, 0, 0.2483], ["Rh", "6c", 0, 0, 0.1252], ["Rh", "6c", 0, 0, 0.3753], ["Zn", "3b", 0, 0, 0.5]], "relaxed_in": "r²SCAN", "starting_structure": "a calculated one from the Alexandria database"}, "ground_state": {"method": "r²SCAN", "program": "dft", "energy_above_hull_meV_per_atom": 3, "magnetic_order": "none"}, "notes_on_the_results": {"notes": ["At Mg, Hf, Rh1 and Rh2, a coarser mesh of k-points may change the gradient by up to a quarter, or by 0.04 × 10²¹ V/m² where it is small.", "At Mg the asymmetry comes out as 0.00, and 25Mg's coupling and highest NQR line as 0.135 and 0.04 MHz. Only Vzz is given as a value, and it shows only that the gradient is near zero, since in a metal so small a one may be mostly the k-mesh's noise."]}, "run_times": {"this_property": ["r²SCAN single point with electric field gradients (8 atoms, 4,000 k-points): 15 s on 16 vCPUs (AMD EPYC).", "r²SCAN single point with electric field gradients (8 atoms, 1,372 k-points): 23 s on 4 vCPUs (AMD EPYC).", "Together these used 5.5 vCPU-minutes."]}}